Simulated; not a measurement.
{"formula": "Rb2Na3ReO6", "space_group": "C2/m", "property": "point defect", "of": {"defect": "F on O's site", "site": ["O", "4i", 0.3033, 0, 0.6673]}, "method": {"name": "r²SCAN supercell at one k-point, searched from several starting structures in PBEsol, relaxed in VASP, given its energies by single points in our DFT code, corrected for its size, and set against HSE06's band edges", "program": "VASP 6.6.1 for the supercells' structures, with our DFT code for their energies, our DFT code for the band edges and the permittivity, and pydefect 0.10.1 for the correction", "known_error": "Twenty donors' levels were 0.15 eV from measured ones on average, but the seven deeper than 0.1 eV were 0.4 off and the worst 1.4; formation energies were 0.5 eV off for Schottky and Frenkel pairs, nearly all in halides, and a like calculation of neutral oxygen vacancies was 0.8 eV off. All those tests but the oxygen vacancies' had VASP's energies for the supercells, and not our DFT code's. The cells weren't relaxed again in our DFT code, which would usually change the energies only slightly. A capture's relaxation and emission peak are more sensitive to that."}, "notes": ["The remaining notes are on the crystal's structure and ground state.", "The gap in r²SCAN is typically 20 to 30% too narrow, by our tests."], "caution": "Some of these results are doubtful; see the notes after them.", "values": {"host_band_gap_eV": 3.54, "stable_charges": [1, 0], "further_charges_may_be_stable": true, "transition_levels": [{"charges": "+1/0", "above_valence_band_eV": 2.26, "below_conduction_band_eV": 1.28, "kind": "electron localised at the defect"}], "formation_energy_with_fermi_level_at_valence_band_top_eV": {"+1": -2.12, "0": 0.15}, "formation_energy_with_fermi_level_in_mid_gap_eV": -0.35, "growth_for_these_energies": {"favours_the_defect": "most", "chemical_potentials_from_elements_at_0_K_eV": {"F": -5.5, "O": -3.14}, "in_equilibrium_with": ["the phases into which the crystal would decompose, in its place", "solid Rb₅ReO₆ (structure by analogy)", "solid RbF from the Materials Project", "solid Rb₃ReO₄ (structure by analogy)"]}, "unpaired_electrons": {"+1": 0, "0": 1}, "capture_of_a_carrier": {"charge_before": 0, "captures": "hole", "zero_phonon_line_eV": 2.26, "relaxation_energy_eV": 0.93, "mean_phonon_energy_meV": 79, "huang_rhys_factor": 11.8, "classical_barrier_to_nonradiative_capture_eV": 0.47, "emission_peak_if_radiative_eV": 1.33, "emission_width_at_300_K_eV": 0.67}}, "structure": {"cell": {"a": 5.78, "b": 10.392, "c": 6.466, "beta": 115.15}, "sites": [["Rb", "4g", 0, 0.3251, 0], ["Na", "2a", 0, 0, 0], ["Na", "4h", 0, 0.1659, 0.5], ["Re", "2d", 0, 0.5, 0.5], ["O", "4i", 0.3033, 0, 0.6673], ["O", "8j", 0.2179, 0.371, 0.6952]], "relaxed_in": "r²SCAN", "starting_structure": "a calculated one from the Open Quantum Materials Database"}, "ground_state": {"method": "r²SCAN", "program": "our DFT code", "energy_above_hull_meV_per_atom": 43, "magnetic_order": "none"}, "notes_on_the_results": {"notes": ["Charges from +1 to −1 were calculated, in a supercell of 48 atoms whose images lie 9.6 Å apart. There, at one mean-value k-point, away from Γ, VASP relaxed ten defect structures with PBEsol, and then, with r²SCAN, the best at each charge that the defect held. A relaxation stops, often at its first step in the second functional, once it is predicted to gain under 4 meV more in the first or 8 meV in the second, and that gain is counted. One that runs out of steps may have up to 50 meV left. The size correction (after Kumagai and Oba) uses a static permittivity of 10.0 to 17.6 by axis. Of two sites it is on the one that is lowest at a charge of +1, by 0.07 eV in PBEsol. Its other charges were started only there, and on another site its levels may differ.", "Aligned by the mean electrostatic potential, HSE06's valence-band top lies 0.73 eV below r²SCAN's, and its conduction-band bottom 0.31 eV above r²SCAN's, whose gap is 2.50 eV with the supercell's settings. These values leave out spin–orbit coupling, which narrows the ground state's gap by 0.05 eV. Unless it is said below, a deep level stays put while those edges move, so its depth changes by that edge's shift.", "The formation energies and levels are from single points in our DFT code with r²SCAN, at the same k-point, on the structures that VASP relaxed: the perfect cell's and the defect's at charges of +1 and 0, and also as the trapped electron distorts it. The elements' energies are our DFT code's too, as the chemical potentials are. The structures, the spins, the orbitals that decide which states count and the relaxation that follows a capture are VASP's. So are r²SCAN's own gap and band edges above, and the energy by which the perfect crystal traps a carrier, which therefore compares only roughly with the energies here.", "At the level (+1/0) the electron is localised on a single Re (one with 1 F and 5 O neighbours). Its energy is taken from the orbital that it fills, in the distorted cell with that orbital empty, since r²SCAN would spread it out, and moves with the conduction-band bottom from r²SCAN to HSE06. It isn't known whether the defect can turn negative, since no starting structure put a second electron into the first one's distortion.", "At a charge of +1, it has 1 Re at 2.26 Å, 2 Na at 2.33 Å, 2 O at 2.66 Å and 2 Rb at 2.69 Å, where O had 1 Re at 1.87 Å, 2 Na at 2.37 Å, 2 O at 2.66 Å and 2 Rb at 2.67 Å. At a charge of 0 the defect has the localised electron. 66% of its orbital is on one Re, with 30% in all on four O nearby. The Re's 5 bonds to O, of 1.79 to 1.87 Å, change by between −0.01 and +0.06 Å, and its bond to F, of 2.26 Å, lengthens by 0.14 Å.", "These energies put the crystal 43 meV per atom above its competing phases of other formulas, so it is taken as level with them, which narrows the chemical potentials' range or fixes them.", "At a charge of 0 the defect can capture a hole from the valence-band top, which frees 2.26 eV. The atoms then move, by 1.7 amu^½ Å in mass-weighted distance, and give 0.93 eV to phonons, so the emission peaks at 1.33 eV. Of that relaxation, 0.45 eV is the correction for the cell's size, mostly for the ions' polarisation beyond it. The motion and its forces are only those within the cell. By the forces that set off that motion, the phonons' mean energy is 79 meV, and so the Huang–Rhys factor is 12. That makes the band 0.64 eV wide at half its height in the cold, and 0.67 eV at 300 K. The two states' parabolas cross 0.47 eV up, which is the classical barrier to capture without light. Any error in HSE06's gap passes into these energies. Stiff modes rule the phonons' mean energy, so the Huang–Rhys factor is a lower bound. The hole is taken from its band's edge, though by this method it first traps itself in this crystal, by 1.04 eV, which would lower the zero-phonon line by as much. In our tests in GaN, this method's emission peaks were 0.15 to 0.9 eV too low.", "At a charge of −1 the extra electrons spread widely from each of the search's usual starting structures that settled in PBEsol, whose conduction band lies too low. A DX centre isn't ruled out.", "By this method an electron also traps itself in the perfect crystal, by 0.60 eV, so no more than the rest of its depth binds it to the defect.", "F₂ and O₂ are taken as no richer than at 1000 K and 1 bar, and all else is at 0 K. With the Fermi level less than 2.12 eV above the valence-band top its energy is below zero, so it would form until it had pushed the Fermi level back. The supercell's shape and volume were held, and the strain around this F reaches its images, so the formation energies may be too high or too low.", "Only the nearest neighbours are listed, so longer bonds may be left out. HSE06 often makes so wide a gap too narrow, by a few tenths of an eV or, in the widest, by over 2 eV, so levels may lie further from one edge or both than is given, and one just inside the true gap may be missed. The edges' error also passes into the formation energies of charged states, and of those with a shallow or localised carrier."]}, "run_times": {"this_property": ["Our DFT code, r²SCAN single point (12 atoms, 4×4×4 k-mesh): 11 s on 4 vCPUs (Intel Xeon).", "Our DFT code, HSE06 single point (12 atoms, 4×4×4 k-mesh): 22 s on 16 vCPUs (AMD EPYC).", "Our DFT code, r²SCAN single point with band energies (12 atoms, 5×5×5 k-mesh, bands at 4 k-points): 13 s on 4 vCPUs (Intel Xeon).", "Our DFT code, r²SCAN DFPT Γ-point phonons, permittivity and Born charges with their ground state (12 atoms, 100 k-points, further k-points of its own for the field's response): 41 s on 16 vCPUs (Intel Xeon).", "pydefect, finite-size charge corrections, 14 runs: 2 to 3 s each on 4 vCPUs, summing to 35 s.", "Our DFT code, r²SCAN single point, 4 runs (48 atoms, 1 k-point): from 20 s to 44 s (spin-polarised) on 4 vCPUs (Intel Xeon), summing to 1.8 min.", "Our DFT code, r²SCAN single point with band energies (12 atoms, 5×5×5 k-mesh, bands at 14 k-points): 19 s on 4 vCPUs (Intel Xeon).", "Its runs, timed or not, include those on the perfect crystal, and any on an element, but not those behind its hull of competing phases."]}}